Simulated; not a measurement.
{"formula": "Bi2Cu5B4O14", "space_group": "P-1", "property": "refractive index and optical absorption", "method": {"name": "r²SCAN by independent particles, moved to HSE06's gap, without excitons, local fields, phonons or spin–orbit coupling", "program": "dft", "known_error": "We have no test on magnets, and in our tests on 54 other crystals with direct gaps over 1.2 eV, it missed the refractive index measured below the gap by 3% on average."}, "notes": ["Spin–orbit coupling, which is left out, narrows the band gap by an estimated 0.07 eV, and may move the onsets by as much.", "The onsets share the error of HSE06's gap. In our tests on nine magnetic oxides of copper, HSE06's gap was always wider than the measured one, by 1.4 eV on average.", "Coordinates of k are in the reciprocal axes of the conventional cell.", "The remaining notes are on the crystal's structure and ground state.", "r²SCAN binds monovalent Cu in oxides too weakly against divalent Cu and the metal, by about 0.1 eV for each Cu atom in our test against measurement. So it makes Cu₂O unstable against CuO and Cu, though the real one is stable.", "r²SCAN can choose the wrong magnetic order, or give one to a crystal that really has none."], "caution": "Some of these results are doubtful; see the notes after them.", "structure": {"cell": {"a": 3.524, "b": 9.124, "c": 10.13, "alpha": 68.03, "beta": 81.92, "gamma": 83.18}, "sites": [["Bi", "2i", 0.0102, 0.3551, 0.3274], ["Cu", "1a", 0, 0, 0], ["Cu", "1e", 0.5, 0.5, 0], ["Cu", "1f", 0.5, 0, 0.5], ["Cu", "2i", 0.4495, 0.8217, 0.8476], ["B", "2i", 0.0124, 0.8663, 0.3087], ["B", "2i", 0.3671, 0.7053, 0.1684], ["O", "2i", 0.0662, 0.1272, 0.5585], ["O", "2i", 0.1025, 0.0116, 0.8086], ["O", "2i", 0.1453, 0.3431, 0.118], ["O", "2i", 0.2149, 0.7298, 0.294], ["O", "2i", 0.3875, 0.8276, 0.0399], ["O", "2i", 0.4428, 0.8032, 0.6648], ["O", "2i", 0.4902, 0.5534, 0.178]], "relaxed_in": "r²SCAN", "starting_structure": "a calculated one from the Materials Project"}, "values": {"refractive_index_at_long_wavelengths": 1.94, "electronic_permittivity": 3.77, "refractive_index_at_589_nm": 2.0, "refractive_index_at_589_nm_by_polarisation": {"at 37° from a": 1.89, "at 48° from b": 2.01, "at 45° from c": 2.08}, "birefringence_at_long_wavelengths": 0.163, "birefringence_at_589_nm": 0.188, "abbe_number": 22, "onset_of_direct_absorption_at_1_per_μm_eV": 3.69, "onset_above_band_gap_eV": 0.04, "onset_of_direct_absorption_at_10_per_μm_eV": 3.83, "direct_absorption_at_589_nm_per_μm": 0, "efficiency_of_an_ideal_solar_cell_0.5_μm_thick_by_direct_absorption_percent": 0.6}, "ground_state": {"method": "r²SCAN", "program": "dft", "energy_above_hull_meV_per_atom": 28, "magnetic_order": "ferrimagnetic"}, "notes_on_the_results": {"notes": ["Every transition is moved up by 2.17 eV, which makes the least direct gap 3.69 eV, as in HSE06. The band gap in HSE06 is 3.65 eV, and without phonons nothing is absorbed between the two.", "The transition across r²SCAN's least direct gap, at the zone-boundary point k = (0.5, 0, 0.5), is weak: its Kane energy 2|p|²/m is 0.02 eV, as a mean over polarisations. No transition at that point up to 3.0 eV higher has a mean Kane energy of 1 eV.", "The polarisations' onsets lie close together: their spread, from where one reaches 1 per μm to where all do, is 0.04 eV.", "Up to 11 eV, the mean ε₂, smoothed by 0.1 eV, has peaks of 1.9 at 4.0 eV, 3.3 at 6.9 eV and 3.6 at 9.0 eV.", "The shift exceeds the gap that it corrects, so the strength of the absorption near the edge is uncertain. Where that absorption is strong, the index is uncertain too, even at long wavelengths. In a magnet one shift for all transitions is crude, and those within an ion's own shell, which colour many such crystals, are missing. Local fields, which are strong in a molecule or a molecular ion, would lower the index most along its bonds, and can halve the birefringence. If p, d or f levels of Bi form a band edge, spin–orbit coupling mixes them, which can brighten a weak or forbidden transition, though not one that parity forbids.", "The remaining notes are on the crystal's structure and ground state.", "Without a U, the gap in r²SCAN of a compound with moments on an open d shell can be several times too narrow."]}, "run_times": {"this_property": ["HSE06 single point with band energies (25 atoms, 30 k-points, bands at 9 k-points, spin-polarised): 81 s on 16 vCPUs (AMD EPYC).", "r²SCAN single point with independent-particle optics (25 atoms, 144 k-points, 36-point k-mesh for the optics, 179 bands, k·p interpolation between the k-points, spin-polarised): 67 s on 16 vCPUs (AMD EPYC).", "r²SCAN single point with independent-particle optics (25 atoms, 144 k-points, 1 k-point for the optics, 35 empty bands, spin-polarised): 86 s on 16 vCPUs (AMD EPYC).", "Together these used 62 vCPU-minutes."]}}